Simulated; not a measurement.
{"formula": "SrLaSn2", "space_group": "P4/mmm", "property": "electric field gradients and quadrupole couplings", "method": {"name": "r²SCAN", "program": "dft", "known_error": "In our tests on 74 crystals, 83 quadrupole couplings of various elements lay typically 10% from the measured ones, and within 25% four times in five, though small ones can be far off."}, "notes": ["The gradients are for atoms at rest. Vzz is the tensor's principal value of largest size. A coupling is the size of eQVzz/h, for the isotope's tabulated quadrupole moment Q (Stone, IAEA, INDC(NDS)-0833, 2021).", "Spin–orbit coupling is left out, which can move the gradients at and beside Sn. In our tests it moved some heavy elements' by next to nothing, and Bi's in Bi₂Se₃ by over half."], "caution": "Some of these results are doubtful; see the notes after them.", "values": {"sites": {"Sr": {"Vzz_1e21_V_per_m2": -3.45, "asymmetry": 0.0, "isotope": "87Sr", "quadrupole_coupling_size_MHz": 25.5, "highest_NQR_line_MHz": 4.25}, "La": {"Vzz_1e21_V_per_m2": -5.55, "asymmetry": 0.0, "Vzz_axis": "along c", "isotope": "139La", "quadrupole_coupling_size_MHz": 27.7, "highest_NQR_line_MHz": 5.93}, "Sn": {"Vzz_1e21_V_per_m2": -23.1, "asymmetry": 0.0}}}, "structure": {"cell": {"a": 3.679, "c": 9.245}, "sites": [["Sr", "1a", 0, 0, 0], ["La", "1b", 0, 0, 0.5], ["Sn", "2h", 0.5, 0.5, 0.2551]], "relaxed_in": "r²SCAN", "starting_structure": "a calculated one from the Alexandria database"}, "ground_state": {"method": "r²SCAN", "program": "dft", "energy_above_hull_meV_per_atom": 115, "magnetic_order": "none"}, "notes_on_the_results": {"notes": ["At Sr and Sn, a coarser mesh of k-points may change the gradient by up to a quarter, or by 0.04 × 10²¹ V/m² where it is small."]}, "run_times": {"this_property": ["r²SCAN single point with electric field gradients (4 atoms, 8,100 k-points): 22 s on 16 vCPUs (Intel Xeon).", "r²SCAN single point with electric field gradients (4 atoms, 3,072 k-points): 44 s on 4 vCPUs (Intel Xeon).", "Together these used 8.8 vCPU-minutes."]}}